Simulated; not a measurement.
{"formula": "C4H7ClN2Na2O4S", "space_group": "Imma", "property": "band gap", "method": {"name": "HSE06, without phonons or spin–orbit coupling, but for the values that name the coupling", "program": "dft", "known_error": "In our tests on 150 semiconductors to which it gave 1 to 4 eV, HSE06 missed the measured gap by 0.3 eV on average, and was up to about 1 eV too narrow in ionic ones."}, "notes": ["Coordinates of k are in the reciprocal axes of the conventional cell."], "structure": {"cell": {"a": 6.419, "b": 16.696, "c": 8.745}, "sites": [["Na", "8g", 0.25, 0.0061, 0.25], ["C", "4e", 0, 0.25, 0.0371], ["C", "4e", 0, 0.25, 0.3585], ["C", "8h", 0, 0.1773, 0.279], ["O", "8h", 0, 0.0812, 0.6475], ["O", "8h", 0, 0.1078, 0.3363], ["N", "8h", 0, 0.1816, 0.1198], ["H", "4e", 0, 0.25, 0.4821], ["H", "8h", 0, 0.0964, 0.539], ["H", "8h", 0, 0.1307, 0.7064], ["H", "8h", 0, 0.1284, 0.0616], ["S", "4e", 0, 0.25, 0.8459], ["Cl", "4a", 0, 0, 0]], "relaxed_in": "r²SCAN+rVV10", "starting_structure": "a measured one from the Crystallography Open Database"}, "values": {"band_gap_eV": 3.85, "gap_type": "direct", "valence_top_at": "zone-boundary point k = (0, 1, 0)", "conduction_bottom_at": "zone-boundary point k = (0, 1, 0)", "least_direct_gap_eV": 3.85, "band_gap_with_spin_orbit_eV": 3.85}, "ground_state": {"method": "r²SCAN+rVV10", "program": "dft", "energy_above_hull_meV_per_atom": 73, "band_gap_eV": 3.14, "magnetic_order": "none"}, "notes_on_the_results": {"notes": ["Spin–orbit coupling doesn't change the gap in r²SCAN on this structure, and so is taken not to change HSE06's."]}, "run_times": {"this_property": ["HSE06 single point with band energies (42 atoms, 16 k-points, bands at 3 k-points): 35 s on 16 vCPUs (AMD EPYC).", "r²SCAN single point (42 atoms, 24 k-points): 13 s on 4 vCPUs (AMD EPYC).", "r²SCAN single point (42 atoms, 96 k-points): 10 s on 16 vCPUs (AMD EPYC).", "r²SCAN single point with band energies (42 atoms, 24 k-points, bands at 46 k-points): 16 s on 16 vCPUs (AMD EPYC).", "r²SCAN single point with band energies (42 atoms, 24 k-points, bands at 4 k-points): 13 s on 4 vCPUs (AMD EPYC).", "r²SCAN+SOC single point with band energies (42 atoms, 24 k-points, with a search for the band edges over many further k-points): 29 s on 16 vCPUs (AMD EPYC).", "Together these used 26 vCPU-minutes.", "Of these, the runs added for a study of the band edges with spin–orbit coupling (methods run: r²SCAN, r²SCAN+SOC) used 16 vCPU-minutes.", "A calculation may also rest on runs that weren't added for it."]}}